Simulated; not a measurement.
{"formula": "Rh4Zn2GaSn", "space_group": "P4/mmm", "property": "electric field gradients and quadrupole couplings", "method": {"name": "r²SCAN", "program": "dft", "known_error": "In our tests on 74 crystals, 83 quadrupole couplings of various elements lay typically 10% from the measured ones, and within 25% four times in five, though small ones can be far off."}, "notes": ["The gradients are for atoms at rest. Vzz is the tensor's principal value of largest size. A coupling is the size of eQVzz/h, for the isotope's tabulated quadrupole moment Q (Stone, IAEA, INDC(NDS)-0833, 2021). A site's number counts its element's sites in the structure's order.", "Spin–orbit coupling is left out, which can move the gradients at and beside Sn. In our tests it moved some heavy elements' by next to nothing, and Bi's in Bi₂Se₃ by over half."], "caution": "Some of these results are doubtful; see the notes after them.", "structure": {"cell": {"a": 4.306, "c": 6.093}, "sites": [["Rh", "4i", 0, 0.5, 0.258], ["Zn", "1a", 0, 0, 0], ["Zn", "1d", 0.5, 0.5, 0.5], ["Ga", "1b", 0, 0, 0.5], ["Sn", "1c", 0.5, 0.5, 0]], "relaxed_in": "r²SCAN", "starting_structure": "a calculated one from the Open Quantum Materials Database"}, "values": {"sites": {"Rh": {"Vzz_1e21_V_per_m2": -0.86, "asymmetry": 0.62}, "Zn1": {"Vzz_1e21_V_per_m2": -0.39, "asymmetry": 0.0, "isotope": "67Zn", "quadrupole_coupling_size_MHz": 1.14, "highest_NQR_line_MHz": 0.342}, "Zn2": {"Vzz_1e21_V_per_m2": 0.4, "asymmetry": 0.0, "isotope": "67Zn", "quadrupole_coupling_size_MHz": 1.17, "highest_NQR_line_MHz": 0.352}, "Ga": {"Vzz_1e21_V_per_m2": -0.22, "asymmetry": 0.0, "Vzz_axis": "along c", "isotope": "69Ga", "quadrupole_coupling_size_MHz": 0.926, "highest_NQR_line_MHz": 0.463}, "Sn": {"Vzz_1e21_V_per_m2": 0.58, "asymmetry": 0.0}}}, "ground_state": {"method": "r²SCAN", "program": "dft", "energy_above_hull_meV_per_atom": 0, "magnetic_order": "none"}, "notes_on_the_results": {"notes": ["By Löwdin's projections, Ga's p orbital along the axis of Vzz holds 0.84 electrons, and the two across it 0.83 each on average. These counts move charge from anions to cations, so they compare only between sites with like neighbours, and to about 0.03 electron. In our tests an imbalance of under 0.2 electron followed the gradient poorly.", "At Rh, Zn1, Zn2 and Sn, a coarser mesh of k-points may change the gradient by up to a quarter, or by 0.04 × 10²¹ V/m² where it is small."]}, "run_times": {"this_property": ["r²SCAN single point with electric field gradients (8 atoms, 3,528 k-points): 14 s on 16 vCPUs (AMD EPYC).", "r²SCAN single point with electric field gradients (8 atoms, 1,694 k-points): 28 s on 4 vCPUs (AMD EPYC).", "r²SCAN single point (8 atoms, 768 k-points): 23 s on 4 vCPUs (AMD EPYC).", "Together these used 7.1 vCPU-minutes."]}}